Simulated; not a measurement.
{"formula": "Hf2VTe4", "space_group": "C2/m", "property": "magnetic ground state among collinear orders", "method": {"name": "r²SCAN+rVV10", "program": "dft", "known_error": "On metals of V to Ni other than oxides and halides in our tests, it told rightly whether a magnet has a net moment or is an antiferromagnet in 82 of 96, made strong magnets' net moments 14% too large on average, and gave moments to 13 of 22 that have no magnetic order. Its competing phases and elements may have used any of our builds. Put on one zero, their energies agreed within 0.13 meV per atom in nine of ten, but about one magnetic run in fifty ended in another state."}, "notes": ["The moments are spins alone, and a site's is that within a sphere whose radius is about 0.4 of its atom's shortest bond.", "The values with spin–orbit coupling rest on a further run, with no atom moved and the spins started along c. All the others leave it out.", "Plain r²SCAN's moments in the antiferromagnetic metals that we tested were about right where the measured ones are large, but 1 to 2 μB too high where those are about 2 μB or less. Plain r²SCAN also gives moments, small or large, to many metals that have no magnetic order."], "caution": "Some of these results are doubtful; see the notes after them.", "structure": {"cell": {"a": 14.874, "b": 3.884, "c": 6.968, "beta": 116.98}, "sites": [["Hf", "4i", 0.2516, 0, 0.2905], ["V", "2a", 0, 0, 0], ["Te", "4i", 0.1053, 0, 0.4451], ["Te", "4i", 0.3714, 0, 0.0392]], "relaxed_in": "r²SCAN+rVV10", "starting_structure": "a calculated one from the Alexandria database"}, "values": {"magnetic_order": "antiferromagnetic", "kind_of_order_is_decided_in_this_method": true, "net_moment_μB_per_formula_unit": 0.0, "site_moments_μB": {"Hf": [0.12, -0.12], "V": [2.32, -2.32]}, "with_spin_orbit": {"sizes_of_spin_moments_μB": {"V": 2.32}}, "without_it_on_the_same_k_points": {"sizes_of_spin_moments_μB": {"V": 2.32}}, "list_of_orders": [{"order": "the ground state's order (spins opposed in all of the V–V pairs at 3.92 Å, none at 6.98 Å and half at 7.65 Å)", "energy_meV_per_magnetic_atom": -19.6}, {"order": "spins opposed in all of the V–V pairs at 3.92 Å, half at 6.98 Å and half at 7.65 Å", "energy_meV_per_magnetic_atom": -17.2}, {"order": "spins opposed in all of the V–V pairs at 3.92 Å, all at 6.98 Å and half at 7.65 Å", "energy_meV_per_magnetic_atom": -16.4}, {"order": "spins opposed in none of the V–V pairs at 3.92 Å, all at 6.98 Å and all at 7.65 Å", "energy_meV_per_magnetic_atom": -3.9}, {"order": "parallel spins", "energy_meV_per_magnetic_atom": 0}]}, "ground_state": {"method": "r²SCAN+rVV10", "program": "dft", "energy_above_hull_meV_per_atom": 6}, "notes_on_the_results": {"notes": ["By their coarse meshes of k-points, the list's energies can be several meV off.", "Spins are opposed in all of the V–V pairs at 3.88 Å. The spins form alternating (110) layers, 3.7 Å apart.", "This is the lowest state found from eight collinear starts. The list's distances and energies, per V, are from rougher runs with fewer k-points, on the structure relaxed from parallel spins. With the two compared states relaxed and with the full k-points, this state lies 24 meV per V below parallel spins. The list leaves out further states, from +2.2 up.", "In its magnetic order, a distortion shifts atoms by up to 0.02 Å, which is averaged out in the structure that is given."]}}